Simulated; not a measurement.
{"formula": "Ce4MnBr5", "space_group": "C2/m", "property": "relaxed structure and formation energy", "method": {"name": "r²SCAN+rVV10", "program": "dft", "known_error": "On compounds with a large volume per atom in our tests, it missed measured formation enthalpies by 0.06 eV per atom and volumes by 1.7% on average. Its competing phases and elements may have used any of our builds. Put on one zero, their energies agreed within 0.13 meV per atom in nine of ten, but about one magnetic run in fifty ended in another state."}, "notes": ["A learned potential took the relaxation's first steps, and DFT finished it. No distortion of lower symmetry was looked for, except any that an order of spins or orbitals brings, so the crystal may be unstable against one.", "The hull is built from a list of measured and predicted phases of these elements, in the same method. Most of those were relaxed by a learned potential and then loosely by DFT, which in a few left the potential's cell as it was.", "In our tests the cohesive energies of 22 transition metals missed by 0.4 eV per atom on average, and a compound carries its elements' errors in proportion.", "A label such as Ce1 counts that element's sites, in the structure's order.", "Our list of phases has no other structure of this formula, so none was compared.", "r²SCAN leaves the 4f electron of trivalent Ce at the Fermi level, which can make an insulator a metal. A partly filled 4f shell has several states in r²SCAN, and a calculation can end in one that is up to 0.1 eV per atom above the lowest.", "Its gap is called direct or indirect in the zone of the magnetic cell, which is twice as large as the crystal's primitive cell and folds its bands.", "Beside the open 4f shell of trivalent Ce, Eu or Yb, the gap in r²SCAN+rVV10 usually opens at the 4f levels, and was 4 to 8 times too narrow in our tests on five oxides.", "r²SCAN+rVV10 can choose the wrong magnetic order, or give one to a crystal that really has none.", "The moment on Ce is the spin alone, without the orbital moment, which opposes the spin and is usually larger."], "caution": "Some of these results are doubtful; see the notes after them.", "structure": {"cell": {"a": 17.889, "b": 4.247, "c": 9.03, "beta": 108.14}, "sites": [["Ce", "4i", 0.1416, 0, 0.0709], ["Ce", "4i", 0.5105, 0, 0.2491], ["Mn", "2a", 0, 0, 0], ["Br", "2c", 0, 0, 0.5], ["Br", "4i", 0.3328, 0, 0.1595], ["Br", "4i", 0.3163, 0, 0.6726]], "relaxed_in": "r²SCAN+rVV10", "before_relaxation": {"source": "a calculated one from the Alexandria database", "space_group": "C2/m", "cell": {"a": 18.149, "b": 4.157, "c": 8.852, "beta": 104.53}, "sites": [["Ce", "4i", 0.1382, 0, 0.0736], ["Ce", "4i", 0.4999, 0, 0.224], ["Mn", "2a", 0, 0, 0], ["Br", "2c", 0, 0, 0.5], ["Br", "4i", 0.3273, 0, 0.1571], ["Br", "4i", 0.3306, 0, 0.6691]]}}, "values": {"formation_energy_eV_per_atom": -1.416, "energy_above_hull_meV_per_atom": 66, "cohesive_energy_eV_per_atom": 4.24, "band_gap_eV": 0.33, "gap_is_direct": false, "least_direct_gap_eV": 0.37, "density_g_per_cm3": 5.17, "volume_Å3_per_atom": 32.6, "magnetic_order": "antiferromagnetic", "kind_of_order_is_decided_in_this_method": true, "net_moment_μB_per_formula_unit": 0.0, "dimensions_of_bonding": 3, "is_polar": false, "nearest_neighbours_Å": {"Ce–Mn": 2.41, "Ce–Br": 2.96}, "neighbours": {"Ce1": "1 Mn at 2.41 Å, 5 Br (2 at 3.06, 2 at 3.10 and 1 at 3.26 Å) and 4 Ce (2 at 3.87 and 2 at 3.92 Å)", "Ce2": "4 Br (1 at 2.96, 1 at 3.03 and 2 at 3.15 Å), 2 Mn at 3.06 Å and 4 Ce (2 at 3.87 and 2 at 3.92 Å)", "Mn": "6 Ce (2 at 2.41 and 4 at 3.06 Å, the nearest two 180° apart) [octahedron, uneven bonds]", "Br1": "4 Ce at 3.15 Å", "Br2": "4 Ce (1 at 3.03, 2 at 3.10 and 1 at 3.26 Å)", "Br3": "3 Ce (1 at 2.96 and 2 at 3.06 Å)"}, "lowest_mixture_of_other_formulas": [{"formula": "Ce2Br5", "space_group": "P2_1/m", "share_of_atoms": 0.7, "formation_energy_eV_per_atom": -2.117, "structure_is_from": "the Materials Project"}, {"formula": "Ce", "share_of_atoms": 0.2}, {"formula": "Mn", "share_of_atoms": 0.1}], "energy_above_that_mixture_meV_per_atom": 66}, "notes_on_the_results": {"notes": ["Through its 5 Br, Ce1 shares edges with 4 Ce, and corners with 5 Ce (Ce–Br–Ce 79 to 179°). Through its 4 Br, Ce2 shares an edge with 1 Ce, and corners with 9 Ce (Ce–Br–Ce 79 to 180°). That count leaves out Mn.", "The formation energy is relative to fcc Ce, antiferromagnetic δ-Mn (lower in r²SCAN+rVV10 than its usual form) and solid Br₂.", "In its magnetic order, a distortion strains the crystal by up to 0.3% and shifts atoms by up to 0.02 Å, which is averaged out in the structure that is given."]}, "run_times": {"relaxation_and_ground_state": ["The learned potential PET-OMat, first guess at the structure, which DFT may not use (10 atoms): 12 s on 4 vCPUs (AMD EPYC).", "r²SCAN+rVV10 single point (10 atoms, 36 k-points, spin-polarised): 15 min on 4 vCPUs (Intel Xeon).", "r²SCAN+rVV10 single point, 40 runs (spin-polarised): from 49 s (10 atoms, 96 k-points, light settings) to 17 min (20 atoms, 48 k-points, light settings) on 16 vCPUs, summing to 2.7 h.", "r²SCAN+rVV10 relaxation, with its SCF unconverged, 3 runs (spin-polarised): from 3.4 min (10 atoms, 108 k-points) to 7.2 min (20 atoms, 72 k-points) on 16 vCPUs (Intel Xeon), summing to 15 min.", "r²SCAN+rVV10 relaxation, 2 runs (10 atoms, spin-polarised): 26 min (135 k-points, 9 steps) and 30 min (108 k-points, 14 steps) on 16 vCPUs (Intel Xeon).", "r²SCAN+rVV10 relaxation (20 atoms, 72 k-points, spin-polarised, 8 steps): 46 min on 32 vCPUs (Intel Xeon).", "r²SCAN+rVV10 single point (10 atoms, 96 k-points, light settings): 25 s on 4 vCPUs (Intel Xeon).", "r²SCAN+rVV10 single point, 11 runs (20 atoms, spin-polarised): from 27 s (60 k-points, light settings) to 2.2 min (96 k-points) on 16 vCPUs, summing to 9.5 min.", "r²SCAN+rVV10 relaxation, 2 runs (20 atoms, 36 k-points, spin-polarised, 5 steps): 61 to 86 s each on 16 vCPUs (Intel Xeon).", "r²SCAN+rVV10 single point, with its SCF unconverged (10 atoms, 96 k-points, spin-polarised, light settings): 2.0 min on 16 vCPUs (Intel Xeon).", "r²SCAN+rVV10 single point with band energies, 2 runs (20 atoms, 96 k-points, spin-polarised): 1.9 min (bands at 77 k-points) and 2.5 min (bands at 139 k-points) on 16 vCPUs (Intel Xeon).", "Together these used 93 vCPU-hours."]}}